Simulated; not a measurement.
{"formula": "Bi2Zr2O7", "space_group": "Fd-3m", "property": "band gap under pressure", "method": {"name": "r²SCAN, from cells of slightly less and more volume with the shape and atoms relaxed, at 0 K", "program": "dft", "known_error": "In our tests of r²SCAN on nine mostly stiff crystals without moments, the gap's dE/d ln V was on average 1.0 eV from the measured one and its dE/dP 7 meV per GPa, though a soft crystal's error per GPa can be many times that."}, "notes": ["The slopes leave out spin–orbit coupling, which can change them.", "The remaining notes are on the crystal's structure and ground state.", "With spin–orbit coupling a gap in r²SCAN is usually too narrow, so it needn't be nearer the real one than the gap without."], "caution": "Some of these results are doubtful; see the notes after them.", "structure": {"origin_choice": 2, "cell": {"a": 10.724}, "sites": [["Bi", "16c", 0, 0, 0], ["Zr", "16d", 0.5, 0.5, 0.5], ["O", "8a", 0.125, 0.125, 0.125], ["O", "48f", 0.4166, 0.125, 0.125]], "relaxed_in": "r²SCAN", "starting_structure": "a calculated one from the Materials Project"}, "values": {"gap_slope_with_pressure_meV_per_GPa": null, "gap_slope_with_log_volume_eV": null, "least_direct_gap_slope_with_log_volume_eV": null, "hydrostatic_bulk_modulus_GPa": 166}, "ground_state": {"method": "r²SCAN", "program": "dft", "energy_above_hull_meV_per_atom": 75, "band_gap_eV": 3.31, "band_gap_with_spin_orbit_eV": 2.76, "magnetic_order": "none"}, "notes_on_the_results": {"notes": ["With 2% less and more volume (steps of 0.02 in ln V), and the shape and atoms relaxed, the pressure changes by +3.47 and −3.19 GPa, which is a bulk modulus of 166 GPa.", "The r²SCAN gap changes by −27 meV when squeezed and by +14 meV when stretched. Those make no single slope. The squeezed side alone gives a dE/d ln V of 1.37 eV and the stretched side 0.72, and neither counts as a result.", "The least direct gap changes by −27 meV when squeezed and by +14 meV when stretched. Those make no single slope. The squeezed side alone gives a dE/d ln V of 1.37 eV and the stretched side 0.72, and neither counts as a result.", "The remaining notes are on the crystal's structure and ground state.", "Another structure of this formula, one built by analogy with a form of Bi₂Hf₂O₇, in space group C2, lies 42 meV per atom below the crystal.", "Without spin–orbit coupling, a wide gap in r²SCAN of an oxide of Bi is typically within about 10% of the measured edge of absorption."]}, "run_times": {"this_property": ["r²SCAN relaxation in a fixed cell, 3 runs (22 atoms, 5×5×5 k-mesh): from 6 s (1 step) to 9 s (3 steps) on 16 vCPUs (AMD EPYC), summing to 23 s.", "r²SCAN single point with band energies, 3 runs (22 atoms, 3×3×3 k-mesh, bands at 10 k-points): 10 s each on 4 vCPUs (AMD EPYC), summing to 30 s.", "Together these used 8.1 vCPU-minutes."]}}